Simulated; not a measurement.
{"step": "CH3C(CH)CHC(CH3)CH2O* → CH3C(C)CHC(CH3)CH2O* + H*", "face": "Ru(10-11)", "about": "Part of a network of reactions for the thermal atomic layer deposition of Ru on itself. The slab was cut from the crystal at rev-vdW-DF2's lattice (a = 2.711, c = 4.276 Å), and is 6.5 Å thick, with its lowest 50% of atoms held. In rev-vdW-DF2 its surface energy is 10% above that of the lowest face that was tried, (0001). In rev-vdW-DF2's tests of this slab with Cl, CO and an adatom, a finer k-mesh than the energies' moved an energy of adsorption by up to 0.02 eV (1.0%), a wider cell (where the site was the same) by 0.008 eV (0.4%), and more held layers by 0.09 eV (4.8%), where the percentages are of those energies' mean size.", "method": "Plane-wave PAW DFT in our DFT code. rev-vdW-DF2 made the structures and vibrations, from starts that learned potentials proposed, and r²SCAN+rVV10, optB88-vdW and RPBE are single points on those structures. optB88-vdW is close kin to rev-vdW-DF2, so their agreement shows little, and RPBE has no dispersion, so it binds large fragments too weakly. A star marks what is adsorbed. Each fragment is alone in its cell on a clean face, where a film that grows is crowded and rough. Energies are electronic, with no zero-point energy unless they say so. The slab is Ru56, with its lowest 28 atoms held, in a cell of 0.93 nm² by 25 Å, with a dipole correction. Its k-mesh is 2×2 shifted for structures and 3×3 for energies, which are extrapolated from a Gaussian smearing of 0.2 eV. Each energy had a search for lower electronic states. rev-vdW-DF2's also tested for a magnet, and the other methods have spin only where it found one. Wavenumbers are with the slab held still, so by the reduced mass the stretch of a bond to one of its atoms is too low, by up to about half where that atom is much the lighter. Reactants and products are each at their lowest found, and apart, from runs that aren't among those timed here. Atoms count as bonded within 1.22 times the sum of their covalent radii plus 0.1 Å, and hollows of different stacking aren't told apart.", "search": "The learned potential PET-MAD began 18 scans and 40 guesses with the bonds half made, and refined the lowest, which it also tried at 24 other places. Another learned potential climbed from 32 copies of the lowest tops. DFT tried 4 of the lowest paths, and a lower one may exist. Moves between sites and conformers are taken to be faster than the step. One calculator jumped between all these structures, which is the likely cause of any warning on its trajectory's energy.", "known_errors": ["Against 15 barriers of small molecules on Ru, Rh, Ir and NiAl, derived from measurements (three are those of functionals that match molecular beams, one of them RPBE), the mean absolute error was 0.41 eV (46% of the mean size) in rev-vdW-DF2, 0.50 (55%) in r²SCAN+rVV10, 0.35 (39%) in optB88-vdW and 0.16 (18%) in RPBE. On average rev-vdW-DF2 put the 7 from the gas 0.56 eV (77%) too low, the 5 splittings on the surface 0.29 eV (31%) too low and the 3 recombinations 0.28 eV (22%) too high. In rev-vdW-DF2, 29 differences between them of over 0.2 eV (0.87 on average) were 58% off, and 86% had the right sign. So rev-vdW-DF2 missed our pass mark (0.2 eV and 25%, with differences under 50% off and 85% right in sign). RPBE met it. Trends between faces are barely tested. No measured case had a halogen, a precursor or a large ligand, or was on Mo or a silicide.", "A random 162 steps were searched again on PET-MAD alone, about three times as hard and from another seed. In rev-vdW-DF2 its top was over 0.1 eV lower (about 14% of a typical barrier) in 24, and that much higher in 11. Only 10 of the lower ones were converged saddles that lead to the products, and those were at most 0.5 eV lower.", "As a test of the program alone, VASP made r²SCAN+rVV10 single points on the same structures for 1099 steps of smaller fragments without spin. Its barriers differed from our DFT code's by a mean 0.004 eV (0.6% of their mean size), and by at most 0.03."], "outcome": "The top is a saddle that was converged on DFT's forces, with a negative curvature along its mode. DFT relaxations from its two sides gave the structures before and after it. Those could stop at 0.05 eV/Å, so either may be a shelf and no true minimum.", "top_above_the_reactants_eV": {"rev-vdW-DF2": 0.39, "r²SCAN+rVV10": 0.39, "optB88-vdW": 0.41, "RPBE": 0.43, "range": "0.04 eV, 10% of their mean size (0.02 eV without RPBE)"}, "reaction_energy_eV": {"rev-vdW-DF2": -0.5, "r²SCAN+rVV10": -0.56, "optB88-vdW": -0.44, "RPBE": -0.45, "range": "0.12 eV, 25% of their mean size (0.12 eV without RPBE)", "signs": "agree"}, "rates": {"about": "By transition-state theory, at kT/h over the highest in free energy of the top and the two sides, with no tunnelling, diffusion or count of equivalent paths. Where two fragments meet, a constant is per site, and is to be multiplied by both coverages. The adsorbate's atoms vibrate harmonically on a rigid slab, with imaginary modes and those under 50 cm⁻¹ raised to that, which understates the entropy of what is loosely bound.", "°C": [200, 300, 400], "forward": {"rev-vdW-DF2_zero_point_change_to_the_top_eV": -0.1, "rev-vdW-DF2_prefactor_over_the_top_at_300_°C_per_s": "8.8e+12", "log10_rate_constant_per_s": {"rev-vdW-DF2": [9.8, 10.4, 10.8], "r²SCAN+rVV10": [9.8, 10.4, 10.8], "optB88-vdW": [9.6, 10.2, 10.7], "RPBE": [9.4, 10.0, 10.5], "range": [0.4, 0.4, 0.3], "range_without_RPBE": [0.2, 0.2, 0.1]}}, "backward": {"rev-vdW-DF2_zero_point_change_to_the_top_eV": 0.0, "rev-vdW-DF2_prefactor_over_the_top_at_300_°C_per_s": "1.1e+13", "log10_rate_constant_per_s": {"rev-vdW-DF2": [3.6, 5.3, 6.5], "r²SCAN+rVV10": [2.9, 4.7, 6.0], "optB88-vdW": [4.0, 5.6, 6.8], "RPBE": [3.7, 5.4, 6.5], "range": [1.1, 0.9, 0.8], "range_without_RPBE": [1.1, 0.9, 0.8]}}}, "in_rev-vdW-DF2": {"apart": {"CH3C(CH)CHC(CH3)CH2O*": "C to 3 Ru; C to 1 Ru (×3); O to 2 Ru", "CH3C(C)CHC(CH3)CH2O*": "C to 4 Ru; C to 1 Ru (×3); O to 2 Ru", "H*": "H to 3 Ru"}, "along_the_path": {"before": {"eV_against_the_top_on_the_structures_mesh": -0.3, "parting_C1–H2_Å": 1.15, "bonded": "C to 3 Ru; H to 1 Ru; C to 1 Ru (×3); O to 2 Ru"}, "top": {"eV_against_the_top_on_the_structures_mesh": 0.0, "parting_C1–H2_Å": 1.61, "bonded": "C to 3 Ru; H to 1 Ru; C to 1 Ru (×3); O to 2 Ru"}, "after": {"eV_against_the_top_on_the_structures_mesh": -0.67, "parting_C1–H2_Å": 2.79, "bonded": "C to 3 Ru; H to 3 Ru; C to 1 Ru (×3); O to 2 Ru"}}, "at_the_top": {"bonds_to_the_slab_Å": {"C1–Ru(s)": [2.0, 2.02, 2.13], "H2–Ru(s)": [1.67], "C3–Ru(s)": [2.21], "C8–Ru(s)": [2.44], "C10–Ru(s)": [2.19], "O18–Ru(s)": [2.06, 2.11]}, "own_bonds_Å": {"C1–C3": 1.43, "C3–C4": 1.51, "C3–C8": 1.47, "C8–C10": 1.45, "C10–C11": 1.52, "C10–C15": 1.53, "C15–O18": 1.43}, "bader_charge_e": -1.12, "bader_charges_e": {"C1": -0.42, "C3": -0.07, "C4": 0.03, "C8": -0.13, "C10": -0.09, "C11": 0.02, "C15": 0.49, "O18": -0.97}, "work_function_eV": {"clean": 5.2, "with_it": 4.2}, "d_band_centre_of_the_bonded_atoms_when_clean_eV": -1.38, "largest_move_of_a_slab_atom_Å": 0.15, "wavenumbers_cm-1": "798i 84 125 142 180 191 209 242 268 283 319 348 381 392 414 430 470 521 527 591 651 792 864 886 934 950 980 998 1003 1013 1107 1178 1221 1256 1301 1328 1345 1350 1386 1402 1412 1422 1423 1426 1801 2870 2879 2907 2928 2940 2944 2958 2970 3002", "structure_Å": "C1 0.00 0.00 1.30; H2 0.61 -1.41 1.78; C3 -1.26 0.15 1.96; C4 -1.85 -0.89 2.88; H5 -2.95 -0.90 2.80; H6 -1.49 -1.90 2.64; H7 -1.59 -0.66 3.93; C8 -1.93 1.45 1.89; H9 -3.00 1.38 2.12; C10 -1.36 2.77 2.05; C11 -2.28 3.77 2.73; H12 -2.26 3.63 3.83; H13 -3.33 3.66 2.39; H14 -1.97 4.81 2.52; C15 0.06 2.87 2.60; H16 0.18 3.83 3.13; H17 0.25 2.05 3.32; O18 1.09 2.81 1.61; Ru(s) -1.48 -0.02 -0.23; Ru(s) 0.85 1.35 0.11; Ru(s) 0.83 -1.41 0.13; Ru(s) -1.49 2.73 -0.14; Ru(s) 0.82 4.09 0.03"}}, "run_times": ["a search for a fragment's poses with the learned potential PET-MAD (74 atoms): 418 s on 16 vCPUs (AMD EPYC).", "a search for a step's saddles with the learned potential PET-MAD (74 atoms): 367 s on 16 vCPUs (AMD EPYC).", "rev-vdW-DF2 search for a saddle and its ends in our DFT code, with the learned potential PET-MAD choosing the steps, 2 runs (74 atoms): 604 to 1,330 s each on 16 vCPUs (Intel Xeon).", "rev-vdW-DF2 relaxation of a slab in our DFT code (56 atoms): 27 s on 16 vCPUs (AMD EPYC).", "rev-vdW-DF2 single point on a slab in our DFT code, with a search for lower electronic states, 3 runs (56 to 74 atoms): 19 to 710 s each on 16 vCPUs (AMD EPYC, Intel Xeon).", "r²SCAN+rVV10 single point on a slab in our DFT code, with a search for lower electronic states, 2 runs (56 to 74 atoms): 107 to 168 s each on 16 vCPUs (AMD EPYC).", "optB88-vdW single point on a slab in our DFT code, with a search for lower electronic states, 2 runs (56 to 74 atoms): 68 to 120 s each on 16 vCPUs (Intel Xeon).", "RPBE single point on a slab in our DFT code, with a search for lower electronic states, 2 runs (56 to 74 atoms): 29 to 41 s each on 16 vCPUs (AMD EPYC).", "searches for saddles and their ends with a learned potential, and not DFT (74 atoms): 17 s on one shared H100.", "rev-vdW-DF2 force constants of an adsorbate by finite differences in our DFT code, 3 runs (74 atoms): 436 to 1,361 s each on 16 vCPUs (AMD EPYC, Intel Xeon)."]}